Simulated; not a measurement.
{"formula": "CsBiSnTe3", "space_group": "P2_1/m", "property": "spin–orbit splittings at the band edges", "method": {"name": "r²SCAN with spin–orbit coupling", "program": "dft", "known_error": "In our tests on 11 semiconductors with no atom heavier than tellurium, r²SCAN's split-off energies were typically 5% under the measured ones (in Carrier and Wei, arXiv:cond-mat/0403409), while its gaps are usually too narrow, and its spin splittings have had only one test against measurement (Sakano et al., arXiv:1205.3005)."}, "notes": ["The bands, and so the gap, were made self-consistent with spin–orbit coupling, with no atom moved.", "The crystal has an inversion, which with time reversal keeps every level twofold, so no band's spins are split.", "Coordinates of k are in the reciprocal axes of the conventional cell.", "The remaining notes are on the crystal's structure and ground state.", "The ground state's two gaps alone don't show whether spin–orbit coupling has inverted the bands.", "Without spin–orbit coupling, the gap in r²SCAN+rVV10 of a compound of Pb, Bi or Po can be far wider than the real one, as it is in PbTe and Bi₂Te₃.", "With spin–orbit coupling a gap in r²SCAN+rVV10 is usually too narrow, unless the bands are inverted, so it needn't be nearer the real one than the gap without."], "caution": "Some of these results are doubtful; see the notes after them.", "structure": {"cell": {"a": 9.727, "b": 4.436, "c": 12.238, "beta": 111.62}, "sites": [["Cs", "2e", 0.2281, 0.25, 0.2774], ["Bi", "2e", 0.6298, 0.25, 0.1548], ["Sn", "2e", 0.1256, 0.25, 0.5516], ["Te", "2e", 0.1218, 0.25, 0.7835], ["Te", "2e", 0.6116, 0.25, 0.9011], ["Te", "2e", 0.6588, 0.25, 0.4256]], "relaxed_in": "r²SCAN+rVV10", "starting_structure": "a calculated one from the Alexandria database"}, "values": {"r²SCAN_gap_without_the_coupling_eV": 1.02, "r²SCAN_gap_with_the_coupling_eV": 0.5, "valence_top_at": "near k = (0, 0.06, 0)", "conduction_bottom_at": "near k = (0.05, 0, 0.47)", "valence_spin_splitting_meV": 0, "valence_spin_splitting_coefficient_α_eV_Å": 0, "conduction_spin_splitting_meV": 0, "conduction_spin_splitting_coefficient_α_eV_Å": 0}, "ground_state": {"method": "r²SCAN+rVV10", "program": "dft", "energy_above_hull_meV_per_atom": 0, "magnetic_order": "none"}, "notes_on_the_results": {"notes": ["In so narrow a gap the coupling may have inverted the bands, which this calculation doesn't check.", "Without the coupling, neither edge is a threefold level that lies clear of the other bands, so no split-off energy is given."]}, "run_times": {"this_property": ["r²SCAN single point, 2 runs (12 atoms): 6 s (18 k-points) and 12 s (72 k-points) on 4 vCPUs (AMD EPYC).", "r²SCAN single point with band energies (12 atoms, 18 k-points, bands at 73 k-points): 17 s on 16 vCPUs (Intel Xeon).", "r²SCAN single point with band energies, 2 runs (12 atoms, 18 k-points): 13 s (bands at 32 k-points) and 21 s (bands at 30 k-points) on 4 vCPUs (AMD EPYC).", "r²SCAN+SOC single point with band energies (12 atoms, 18 k-points, with a search for the band edges over many further k-points): 40 s on 16 vCPUs (Intel Xeon).", "Together these used 19 vCPU-minutes."]}}